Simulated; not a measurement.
{"formula": "Ca2ScHfSb4", "space_group": "P2/m", "property": "orbital make-up of the electronic states", "method": {"name": "r²SCAN+rVV10, with Löwdin's projections of the states", "program": "our DFT code", "known_error": "In our tests on 61 crystals, our DFT code and VASP agreed within 0.05 eV on a centre and 1 point on a share nine times in ten, but another choice of orbitals often changes a share by 10 to 60% of itself, and typically moves a centre by 0.1 eV, or by 0.3 for an early metal's d and 0.7 for a metal's p."}, "notes": ["Our DFT code projects the states on free atoms' orbitals, made orthogonal by Löwdin's method, and our own script averages over energy, so counts and shares are approximate.", "A shell's centre is the mean energy of the middle 80% of its filled states, over all its element's atoms, and its marks are the means around their 10% and 90% points. Its count includes its share of the bonds, so a formally empty shell has one too.", "Energies are from the Fermi level, and states are counted down to −17 eV. A shell may have gaps between its marks, so its centre is a mean and needn't be a level. Weight in a distant band can pull a mark far out, and the centre too.", "Densities of states are of both spins, and are converged to about 5%, except beside narrow peaks and in dips. Those at the Fermi level are averaged over about 0.1 eV, so beside a steep edge they take in its tail.", "The rest of the states lies in shells that aren't named, such as most elements' outer s, or in no orbital, as between the atoms. Most metals' empty p shells aren't projected on, so their neighbours' counts and shares take in part of that weight.", "The empty d shell of Ca is projected on for the shares, and not for the counts.", "The d shells of Ca and Sc are wide enough to take in part of the neighbours' states, so their weight in the filled states and at the Fermi level can be too high.", "These states are calculated without spin–orbit coupling, which would split Hf 5d and Sb 5p."], "values": {"filled_shells": {"Sc 3d": {"electrons_per_atom": 1.8, "centre_eV": -1.55, "lower_mark_eV": null, "upper_mark_eV": -0.6}, "Hf 5d": {"electrons_per_atom": 2.8, "centre_eV": null, "lower_mark_eV": null, "upper_mark_eV": -0.9}, "Sb 5s": {"electrons_per_atom": 1.7, "centre_eV": -8.72, "lower_mark_eV": -9.5, "upper_mark_eV": -7.1}, "Sb 5p": {"electrons_per_atom": 4.2, "centre_eV": -1.83, "lower_mark_eV": -3.4, "upper_mark_eV": -0.6}}, "states_at_the_fermi_level_per_eV_per_atom": 0.26, "mean_states_per_eV_per_atom_in_ranges_from_the_fermi_level": {"−1.5 to 0 eV": 0.83, "−0.3 to 0 eV": 0.34, "0 to 0.3 eV": 0.21, "0 to 1.5 eV": 0.22}, "shares_at_the_fermi_level_percent": {"Sb 5p": 66, "Ca 3d": 13, "Hf 5d": 9, "Sc 3d": 9, "Sb 5s": 1, "the rest": 3}, "states_at_the_fermi_level_per_eV_per_atom_of_its_element": {"Ca 3d": 0.13, "Sc 3d": 0.18, "Hf 5d": 0.18, "Sb 5s": 0.004, "Sb 5p": 0.34}}, "structure": {"cell": {"a": 7.309, "b": 4.216, "c": 7.651, "beta": 108.48}, "sites": [["Ca", "1a", 0, 0, 0], ["Ca", "1e", 0.5, 0.5, 0], ["Sc", "1f", 0, 0.5, 0.5], ["Hf", "1g", 0.5, 0, 0.5], ["Sb", "2m", 0.2443, 0, 0.7244], ["Sb", "2n", 0.2614, 0.5, 0.2762]], "relaxed_in": "r²SCAN+rVV10", "starting_structure": "a calculated one from the Alexandria database"}, "ground_state": {"method": "r²SCAN+rVV10", "program": "our DFT code", "energy_above_hull_meV_per_atom": 19, "magnetic_order": "none"}, "notes_on_the_results": {"notes": ["Part of Hf 5d lies far down, among the s bands, which pull its lower mark down to −7.1 eV, and can pull its centre too, which comes out at −2.32 eV, so neither is given as a value.", "Part of Sc 3d lies far down, among the s bands, which pull its lower mark down to −5.8 eV, so that isn't given as a value.", "Within 1.5 eV of the Fermi level the density of states, per eV and atom and averaged over about 0.1 eV, is highest (1.24) at the lower end of that range. Within 1.5 eV of the Fermi level it is lowest (0.12) at +0.65 eV."]}, "run_times": {"this_property": ["Our DFT code, r²SCAN+rVV10 single point with density of states, 2 runs (8 atoms, 225 k-points, 1,440-point k-mesh for the density of states): 41 s each on 16 vCPUs (AMD EPYC).", "Of these, the runs added for the analysis of the shells (methods run: r²SCAN+rVV10) used 11 vCPU-minutes.", "Of these, the runs added for the analysis of the Fermi level (methods run: r²SCAN+rVV10) used 11 vCPU-minutes.", "A calculation may also rest on runs that weren't added for it."]}}